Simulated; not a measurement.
{"formula": "C26H32N2O13", "space_group": "C2", "property": "electric field gradients and quadrupole couplings", "method": {"name": "r²SCAN+rVV10", "program": "dft", "known_error": "In our tests on 74 crystals, 83 quadrupole couplings of various elements lay typically 10% from the measured ones, and within 25% four times in five, though small ones can be far off."}, "notes": ["The gradients are for atoms at rest. Vzz is the tensor's principal value of largest size. A coupling is the size of eQVzz/h, for the isotope's tabulated quadrupole moment Q (Stone, IAEA, INDC(NDS)-0833, 2021). A site's number counts its element's sites in the structure's order.", "Our tests had no ²H, and no ¹⁴N in a molecule. Where water or a CH₃, NH₃ or NH₄ group turns, a measured coupling is an average, and can be far smaller.", "The remaining notes are on the crystal's structure and ground state.", "In a crystal of molecules, the gap in r²SCAN+rVV10 was typically 35 to 45% narrower than by G₀W₀ in our tests."], "caution": "Some of these results are doubtful; see the notes after them.", "structure": {"cell": {"a": 22.792, "b": 5.103, "c": 12.987, "beta": 117.67}, "sites": [["C", "4c", 0.0044, -0.0089, 0.7257], ["C", "4c", 0.0492, 0.8128, 0.275], ["C", "4c", 0.0715, 0.0885, 0.6387], ["C", "4c", 0.1077, 0.8065, 0.3961], ["C", "4c", 0.1118, 0.7904, 0.1679], ["C", "4c", 0.1121, 0.6084, 0.4731], ["C", "4c", 0.1271, 0.7499, 0.9917], ["C", "4c", 0.1328, 0.9281, 0.0873], ["C", "4c", 0.1564, 1, 0.4335], ["C", "4c", 0.1633, 0.6051, 0.5858], ["C", "4c", 0.1737, 0.6082, 0.8743], ["C", "4c", 0.2083, 0.9979, 0.5461], ["C", "4c", 0.2114, 0.802, 0.6235], ["H", "4c", 0.0256, 0.4222, 0.9763], ["H", "4c", 0.0283, 0.6151, 0.252], ["H", "4c", 0.0433, 0.0756, 0.1414], ["H", "4c", 0.0518, 0.2876, 0.6224], ["H", "4c", 0.0751, 0.4542, 0.4439], ["H", "4c", 0.078, 0.0135, 0.5664], ["H", "4c", 0.1022, 0.1009, 0.0475], ["H", "4c", 0.1184, 0.0859, 0.7187], ["H", "4c", 0.1252, 0.6239, 0.7984], ["H", "4c", 0.1542, 0.155, 0.3744], ["H", "4c", 0.1676, 0.4488, 0.6454], ["H", "4c", 0.1837, 0.9945, 0.1391], ["H", "4c", 0.1818, 0.4059, 0.9048], ["H", "4c", 0.2051, 0.4231, 0.2486], ["H", "4c", 0.2128, 0.6751, 0.8551], ["H", "4c", 0.2463, 0.1483, 0.5743], ["O", "2a", 0, 0.3063, 0], ["O", "4c", 0.025, 0.1845, 0.7857], ["O", "4c", 0.0249, 0.9134, 0.6495], ["O", "4c", 0.0816, 0.599, 0.9402], ["O", "4c", 0.1374, 0.5808, 0.2161], ["O", "4c", 0.177, 0.7776, 0.9661], ["O", "4c", 0.241, 0.2941, 0.2649], ["N", "4c", 0.0662, 0.9113, 0.1877]], "relaxed_in": "r²SCAN+rVV10", "starting_structure": "a measured one from the Crystallography Open Database"}, "values": {"sites": {"C1": {"Vzz_1e21_V_per_m2": 3.54, "asymmetry": 0.97}, "C2": {"Vzz_1e21_V_per_m2": 2.51, "asymmetry": 0.52}, "C3": {"Vzz_1e21_V_per_m2": 5.03, "asymmetry": 0.13}, "C4": {"Vzz_1e21_V_per_m2": -1.73, "asymmetry": 0.76}, "C5": {"Vzz_1e21_V_per_m2": 3.43, "asymmetry": 0.32}, "C6": {"Vzz_1e21_V_per_m2": 2.69, "asymmetry": 0.22}, "C7": {"Vzz_1e21_V_per_m2": 3.63, "asymmetry": 0.93}, "C8": {"Vzz_1e21_V_per_m2": 1.2, "asymmetry": 0.99}, "C9": {"Vzz_1e21_V_per_m2": 2.9, "asymmetry": 0.02}, "C10": {"Vzz_1e21_V_per_m2": 1.87, "asymmetry": 0.4}, "C11": {"Vzz_1e21_V_per_m2": 5.15, "asymmetry": 0.11}, "C12": {"Vzz_1e21_V_per_m2": 2.05, "asymmetry": 0.18}, "C13": {"Vzz_1e21_V_per_m2": -3.52, "asymmetry": 0.07}, "H1": {"Vzz_1e21_V_per_m2": 3.65, "asymmetry": 0.12, "isotope": "2H", "quadrupole_coupling_size_MHz": 0.253, "highest_NQR_line_MHz": 0.197}, "H2": {"Vzz_1e21_V_per_m2": 2.53, "asymmetry": 0.06, "isotope": "2H", "quadrupole_coupling_size_MHz": 0.175, "highest_NQR_line_MHz": 0.134}, "H3": {"Vzz_1e21_V_per_m2": 3.03, "asymmetry": 0.2, "isotope": "2H", "quadrupole_coupling_size_MHz": 0.209, "highest_NQR_line_MHz": 0.167}, "H4": {"Vzz_1e21_V_per_m2": 2.72, "asymmetry": 0.1, "isotope": "2H", "quadrupole_coupling_size_MHz": 0.188, "highest_NQR_line_MHz": 0.146}, "H5": {"Vzz_1e21_V_per_m2": 2.89, "asymmetry": 0.07, "isotope": "2H", "quadrupole_coupling_size_MHz": 0.2, "highest_NQR_line_MHz": 0.154}, "H6": {"Vzz_1e21_V_per_m2": 2.75, "asymmetry": 0.09, "isotope": "2H", "quadrupole_coupling_size_MHz": 0.19, "highest_NQR_line_MHz": 0.146}, "H7": {"Vzz_1e21_V_per_m2": 2.67, "asymmetry": 0.04, "isotope": "2H", "quadrupole_coupling_size_MHz": 0.184, "highest_NQR_line_MHz": 0.14}, "H8": {"Vzz_1e21_V_per_m2": 2.75, "asymmetry": 0.1, "isotope": "2H", "quadrupole_coupling_size_MHz": 0.19, "highest_NQR_line_MHz": 0.147}, "H9": {"Vzz_1e21_V_per_m2": 2.73, "asymmetry": 0.11, "isotope": "2H", "quadrupole_coupling_size_MHz": 0.189, "highest_NQR_line_MHz": 0.147}, "H10": {"Vzz_1e21_V_per_m2": 2.81, "asymmetry": 0.06, "isotope": "2H", "quadrupole_coupling_size_MHz": 0.194, "highest_NQR_line_MHz": 0.148}, "H11": {"Vzz_1e21_V_per_m2": 2.94, "asymmetry": 0.07, "isotope": "2H", "quadrupole_coupling_size_MHz": 0.203, "highest_NQR_line_MHz": 0.156}, "H12": {"Vzz_1e21_V_per_m2": 2.66, "asymmetry": 0.03, "isotope": "2H", "quadrupole_coupling_size_MHz": 0.184, "highest_NQR_line_MHz": 0.139}, "H13": {"Vzz_1e21_V_per_m2": 2.74, "asymmetry": 0.11, "isotope": "2H", "quadrupole_coupling_size_MHz": 0.189, "highest_NQR_line_MHz": 0.147}, "H14": {"Vzz_1e21_V_per_m2": 2.8, "asymmetry": 0.15, "isotope": "2H", "quadrupole_coupling_size_MHz": 0.194, "highest_NQR_line_MHz": 0.153}, "H15": {"Vzz_1e21_V_per_m2": 2.71, "asymmetry": 0.1, "isotope": "2H", "quadrupole_coupling_size_MHz": 0.187, "highest_NQR_line_MHz": 0.145}, "H16": {"Vzz_1e21_V_per_m2": 2.83, "asymmetry": 0.08, "isotope": "2H", "quadrupole_coupling_size_MHz": 0.196, "highest_NQR_line_MHz": 0.151}, "O1": {"Vzz_1e21_V_per_m2": -13.2, "asymmetry": 0.83, "isotope": "17O", "quadrupole_coupling_size_MHz": 8.15, "highest_NQR_line_MHz": 2.22}, "O2": {"Vzz_1e21_V_per_m2": -14.8, "asymmetry": 0.11, "isotope": "17O", "quadrupole_coupling_size_MHz": 9.18, "highest_NQR_line_MHz": 2.75}, "O3": {"Vzz_1e21_V_per_m2": 15.7, "asymmetry": 0.41, "isotope": "17O", "quadrupole_coupling_size_MHz": 9.69, "highest_NQR_line_MHz": 2.82}, "O4": {"Vzz_1e21_V_per_m2": -14.7, "asymmetry": 0.04, "isotope": "17O", "quadrupole_coupling_size_MHz": 9.08, "highest_NQR_line_MHz": 2.72}, "O5": {"Vzz_1e21_V_per_m2": -13.8, "asymmetry": 0.48, "isotope": "17O", "quadrupole_coupling_size_MHz": 8.55, "highest_NQR_line_MHz": 2.46}, "O6": {"Vzz_1e21_V_per_m2": 15.1, "asymmetry": 0.33, "isotope": "17O", "quadrupole_coupling_size_MHz": 9.37, "highest_NQR_line_MHz": 2.75}, "O7": {"Vzz_1e21_V_per_m2": 14.7, "asymmetry": 0.6, "isotope": "17O", "quadrupole_coupling_size_MHz": 9.1, "highest_NQR_line_MHz": 2.57}, "N": {"Vzz_1e21_V_per_m2": -7.01, "asymmetry": 0.45, "Vzz_axis": "at 90° to the line to its nearest atom, an H", "isotope": "14N", "quadrupole_coupling_size_MHz": 3.47, "highest_NQR_line_MHz": 2.99}}}, "ground_state": {"method": "r²SCAN+rVV10", "program": "dft", "energy_above_hull_meV_per_atom": 192, "magnetic_order": "none"}, "notes_on_the_results": {"notes": ["By Löwdin's projections, N's p orbital along the axis of Vzz holds 1.59 electrons, and the two across it 1.24 each on average. These counts move charge from anions to cations, so they compare only between sites with like neighbours, and to about 0.03 electron. In our tests such counts followed large changes of a gradient, but not always those of about 10%.", "Where the asymmetry is near 1, Vzz's sign and axis say little."]}, "run_times": {"this_property": ["r²SCAN+rVV10 single point with electric field gradients (73 atoms, 81 k-points): 60 s on 16 vCPUs (Intel Xeon).", "r²SCAN+rVV10 single point (73 atoms, 81 k-points): 90 s on 16 vCPUs (Intel Xeon).", "Together these used 40 vCPU-minutes."]}}